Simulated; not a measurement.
{"formula": "Na3FePd2O6", "space_group": "P-1", "property": "magnetic ground state among collinear orders", "method": {"name": "r²SCAN+U (U = 2.5 eV on Fe)", "program": "dft", "known_error": "On oxides and halides with a U in our tests, it told rightly whether a magnet has a net moment or is an antiferromagnet in 158 of 184, missed measured ordered moments by 0.3 μB on average, and gave an order to 10 of 11 that really have none. Its competing phases and elements may have used any of our builds. Put on one zero, their energies agreed within 0.13 meV per atom in nine of ten, but about one magnetic run in fifty ended in another state."}, "notes": ["The moments are spins alone, and a site's is that within a sphere whose radius is about 0.4 of its atom's shortest bond.", "A label such as O1 counts that element's sites, in the structure's order."], "caution": "Some of these results are doubtful; see the notes after them.", "structure": {"cell": {"a": 5.332, "b": 5.334, "c": 5.535, "alpha": 72.2, "beta": 80.48, "gamma": 63.19}, "sites": [["Na", "1a", 0, 0, 0], ["Na", "2i", 0.3412, 0.3274, 0.004], ["Fe", "1g", 0, 0.5, 0.5], ["Pd", "2i", 0.3314, 0.8324, 0.5013], ["O", "2i", 0.0214, 0.7375, 0.7147], ["O", "2i", 0.309, 0.5894, 0.2897], ["O", "2i", 0.3321, 0.1027, 0.7021]], "relaxed_in": "r²SCAN+U (U = 2.5 eV on Fe)", "starting_structure": "a calculated one from the Alexandria database"}, "values": {"magnetic_order": "antiferromagnetic", "kind_of_order_is_decided_in_this_method": true, "net_moment_μB_per_formula_unit": 0.0, "site_moments_μB": {"Fe": [3.97, -3.97], "Pd": [0.52, -0.52], "O1": [0.27, -0.27], "O3": [0.09, -0.09], "O2": [0.05, -0.05]}, "list_of_orders": [{"order": "the ground state's order (spins opposed in half of the Fe–Fe pairs at 5.33 Å, none at 5.54 Å and all at 6.41 Å)", "energy_meV_per_magnetic_atom": -325}, {"order": "spins opposed in half of the Fe–Fe pairs at 5.33 Å, all at 5.54 Å and none at 6.41 Å", "energy_meV_per_magnetic_atom": -324}, {"order": "parallel spins on Fe with Pd opposed", "energy_meV_per_magnetic_atom": -317}, {"order": "spins opposed in all of the Fe–Fe pairs at 5.33 Å, none at 5.54 Å and all at 6.41 Å", "energy_meV_per_magnetic_atom": -298}, {"order": "parallel spins (3.0 μB on Fe)", "energy_meV_per_magnetic_atom": 0}]}, "ground_state": {"method": "r²SCAN+U", "program": "dft", "energy_above_hull_meV_per_atom": 79}, "notes_on_the_results": {"notes": ["By their coarse meshes of k-points, the list's energies can be several meV off.", "The crystal's relaxation began in space group C2/m with 12 atoms in the primitive cell, and didn't keep that symmetry.", "Spins are opposed in all of the Fe–Pd pairs at 3.02 Å and in all of the Pd–Pd pairs at 3.05 Å. The spins form alternating (010) layers, 1.5 Å apart.", "This is the lowest state found from 28 collinear starts. The list's distances and energies, per Fe or Pd atom, are from rougher runs with fewer k-points, on one structure close to the final one. With the two compared states relaxed and with the full k-points, this state lies 6.6 meV per Fe or Pd atom below the state whose large Fe spins are parallel. The list leaves out further states, from −309 up. In the list, the state at 0 is a metal.", "By our own fit to the orders' energies, the couplings compete. So a non-collinear order, which this search leaves out, is likely to be lower.", "The crystal has moments on Pd, which has no U, and in our tests on such compounds the gap in r²SCAN+U was typically a third of HSE06's."]}}